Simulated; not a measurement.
{"formula": "Ag3F5", "space_group": "C2/m", "property": "magnetocrystalline anisotropy and orbital moments", "method": {"name": "r²SCAN with spin–orbit coupling, by second variation with a local stand-in for r²SCAN's exchange–correlation kernel in the spins' response", "program": "dft", "known_error": "On 20 ferromagnetic metals in our tests, given their measured structures and orders, it had the measured easy direction for 15 and the anisotropy constant within a factor of two for 10, but another order can reverse its sign."}, "notes": ["These values belong to the calculated collinear order, which may well not be the real one, and another order would have others.", "The finest k-mesh has 1,440 points, with 135 empty bands and a smearing of 0.1 eV.", "The remaining notes are on the crystal's structure and ground state.", "Without a U, r²SCAN can turn an insulating oxide or halide with moments into a metal.", "r²SCAN can give a metal moments that are too large, or that the real one lacks, and can choose the wrong order."], "caution": "The crystal's structure or ground state is in some doubt; see the notes after the results.", "values": {"anisotropy_constant_MJ_per_m3": null}, "structure": {"cell": {"a": 6.944, "b": 10.991, "c": 6.699, "beta": 111.17}, "sites": [["Ag", "2a", 0, 0, 0], ["Ag", "2d", 0, 0.5, 0.5], ["Ag", "4g", 0, 0.3266, 0], ["Ag", "4h", 0, 0.1618, 0.5], ["F", "4i", 0.1456, 0, 0.4042], ["F", "8j", 0.0766, 0.322, 0.3353], ["F", "8j", 0.1812, 0.134, 0.939]], "relaxed_in": "r²SCAN", "starting_structure": "a calculated one from the Alexandria database"}, "ground_state": {"method": "r²SCAN", "program": "dft", "energy_above_hull_meV_per_atom": 17, "magnetic_order": "ferrimagnetic", "kind_of_order_is_decided_in_this_method": false}, "notes_on_the_results": {"notes": ["None of the figures below is given as a value, since it is an oxide or a halide that comes out as a metal, which is often false and then spoils the anisotropy.", "Spin–orbit coupling is added to the collinear state by second variation. In r²SCAN the spin moments within atomic spheres are Ag1 −0.43, Ag2 0.23, Ag3 0.40, Ag4 0.34, F1 0.13, F2 0.14 μB. The net spin moment gives μ₀M = 0.10 T.", "The easiest direction comes out as [−0.28 0 1]. Spins along b cost 0.395 meV per magnetic atom more, and along [1 0 0.61], the hardest, 0.418. The barrier between the first two is K = 1.59 MJ/m³, to within about 0.07 from the k-points and their smearing.", "Orbital moments within atomic spheres, in second variation, with the spins along [−0.28 0 1] and then along b, and positive where parallel to the atom's spin: Ag1 0.081 and 0.037; Ag2 0.102 and 0.049; Ag3 0.035 and 0.134; Ag4 0.066 and 0.044; F1 −0.008 and −0.003; F2 −0.003 and −0.007; F3 −0.001 and 0.002 μB.", "In the calculated order, spins are parallel out to 3.56 Å, and opposed in all of the Ag1–Ag3 pairs at 3.59 Å and in none of the Ag2–Ag4 pairs at 3.72 Å. An element's sites are numbered as they come in the structure. The real crystal's pattern can be another.", "The remaining notes are on the crystal's structure and ground state.", "The magnetic order is undecided, since the lowest states are too close to rank with confidence."]}, "run_times": {"this_property": ["r²SCAN single point with force-theorem magnetic anisotropy, 2 runs (16 atoms, 180 k-points, spin-polarised): 81 s and 4.6 min (1,440-point k-mesh for the non-self-consistent bands) on 16 vCPUs (AMD EPYC).", "pymatgen, Ewald sums of magnetic dipoles: 1 s on 4 vCPUs (Intel Xeon).", "Together these used 95 vCPU-minutes."]}}